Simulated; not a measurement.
{"formula": "BaCaMgSbP", "space_group": "Cmc2_1", "property": "point defect", "of": {"defect": "Mg vacancy"}, "method": {"name": "r²SCAN+rVV10 supercell at one k-point, searched from several starting structures in PBEsol, corrected for its size, and set against HSE06's band edges", "program": "VASP 6.6.1, with our DFT code for the band edges and the permittivity, and pydefect 0.10.1 for the correction"}, "notes": ["Charges from +4 to −2 were calculated, in a supercell of 50 atoms whose images lie 11.8 Å apart. There, at one mean-value k-point, away from Γ, VASP relaxed 29 defect structures with PBEsol, and then, with r²SCAN+rVV10, the best at each charge that the defect held. A relaxation stops, often at its first step in the second functional, once it is predicted to gain under 4 meV more in the first or 8 meV in the second, and that gain is counted. One that runs out of steps may have up to 50 meV left. The size correction (after Kumagai and Oba) uses a static permittivity of 13.8 to 16.6 by axis.", "The remaining notes are on the crystal's structure and ground state.", "Without spin–orbit coupling, a narrow gap in r²SCAN+rVV10 of a compound of Sb, Te, Hg or Tl can be too wide as well as too narrow."], "caution": "Some of these results are doubtful; see the notes after them.", "values": {"host_band_gap_eV": 1.3, "stable_charges": [3, 2, -2], "further_charges_may_be_stable": true, "transition_levels": [{"charges": "+3/+2", "above_valence_band_eV": 0.08, "below_conduction_band_eV": 1.22}, {"charges": "+2/-2", "above_valence_band_eV": 0.16, "below_conduction_band_eV": 1.14}], "formation_energy_with_fermi_level_at_valence_band_top_eV": {"+4": 2.42, "+3": 2.33, "+2": 2.4, "+1": 2.95, "-2": 3.05}, "formation_energy_with_fermi_level_in_mid_gap_eV": 1.75, "growth_for_these_energies": {"favours_the_defect": "most", "chemical_potentials_from_elements_at_0_K_eV": {"Mg": -0.65}, "in_equilibrium_with": ["the phases into which the crystal would decompose, in its place", "solid BaCaMgP₂ from OQMD", "solid BaCaMgSb₂ (structure by analogy)", "solid Ba₅Sb₄ from the Materials Project", "solid BaCa₂Sb₂ (structure by analogy)", "solid CaMg₂P₂ (structure by analogy)"]}, "opposite_growth": {"chemical_potentials_from_elements_at_0_K_eV": {"Mg": 0.0}, "in_equilibrium_with": ["the phases into which the crystal would decompose, in its place", "elemental Mg"], "adds_to_formation_energy_eV": 0.65}, "unpaired_electrons": {"+3": 1, "+2": 0, "-2": 0}, "capture_of_a_carrier": {"charge_before": 2, "captures": "electron", "zero_phonon_line_eV": 0.75, "relaxation_energy_eV": 0.32, "mean_phonon_energy_meV": 19, "huang_rhys_factor": 16.6, "classical_barrier_to_nonradiative_capture_eV": 0.15, "emission_peak_if_radiative_eV": 0.44, "emission_width_at_300_K_eV": 0.31}}, "structure": {"cell": {"a": 4.514, "b": 17.364, "c": 7.668}, "sites": [["Ba", "4a", 0, 0.2166, 0], ["Ca", "4a", 0, 0.0333, 0.3654], ["Mg", "4a", 0, 0.4073, 0.1951], ["Sb", "4a", 0, 0.4344, 0.5741], ["P", "4a", 0, 0.1574, 0.6087]], "relaxed_in": "r²SCAN+rVV10", "starting_structure": "a calculated one from the Open Quantum Materials Database"}, "ground_state": {"method": "r²SCAN+rVV10", "program": "our DFT code", "energy_above_hull_meV_per_atom": 21, "magnetic_order": "none"}, "notes_on_the_results": {"notes": ["Aligned by the mean electrostatic potential, HSE06's valence-band top lies 0.21 eV below r²SCAN+rVV10's, and its conduction-band bottom 0.09 eV above r²SCAN+rVV10's, whose gap is 1.00 eV with the supercell's settings. These values leave out spin–orbit coupling, which narrows the ground state's gap by 0.08 eV. Unless it is said below, a deep level stays put while those edges move, so its depth changes by that edge's shift.", "The level (+2/−2) takes more than one electron at once (negative U), and there the charge +1 lies 0.38 eV higher, 0 lies 0.15 eV higher by a hydrogen-like estimate and −1 lies 0.02 eV higher by a hydrogen-like estimate.", "At a charge of −2, its 2 nearest P (at first 2.61 Å away) move about 0.2 Å outwards, and its 2 nearest Sb (at first 2.90 to 2.94 Å away) move about 0.15 Å outwards. At a charge of +2, one Sb atom nearby moves 3.0 Å, into the empty site, and then has 2 P at 2.79 to 2.86 Å and 1 Sb at 3.04 Å. At a charge of +3, with one unpaired electron and 67% of the atoms' spin on two P and one Sb, one Sb atom nearby moves 2.8 Å, into the empty site, and then has 2 P at 2.69 to 2.75 Å and 1 Sb at 3.01 Å.", "At a charge of 0 it or the atoms near it can rearrange, but the best such structure that was found misses being stable by 0.49 eV where it comes nearest: its 2 nearest P (at first 2.61 Å away) move by up to 0.2 Å outwards and 0.7 Å inwards, and its 2 nearest Sb (at first 2.90 to 2.94 Å away) move by up to 0.3 Å outwards and 0.7 Å inwards, and one P and one Sb have formed a bond of 2.85 Å.", "These energies put the crystal 21 meV per atom above its competing phases of other formulas, which is within the functional's error, so it is taken as level with them, which narrows the chemical potentials' range or fixes them.", "At a charge of +2 the defect can capture an electron from the conduction-band bottom, which frees 0.75 eV. The atoms then move, by 3.2 amu^½ Å in mass-weighted distance, and give 0.32 eV to phonons, so the emission peaks at 0.44 eV. Of that relaxation, 0.08 eV is the correction for the cell's size, mostly for the ions' polarisation beyond it. The motion and its forces are only those within the cell. By the forces that set off that motion, the phonons' mean energy is 19 meV, and so the Huang–Rhys factor is 17. That makes the band 0.18 eV wide at half its height in the cold, and 0.31 eV at 300 K. The two states' parabolas cross 0.15 eV up, which is the classical barrier to capture without light. Any error in HSE06's gap passes into these energies. This capture is at the level (+2/+1), 0.54 eV above the valence-band top and 0.75 eV below the conduction-band bottom. That isn't among the levels above, since the state at a charge of +1 misses being stable by 0.38 eV where it comes nearest. In that state, with one unpaired electron and 58% of the atoms' spin on one Mg, two Ba, one Sb and two P, one Sb atom nearby moves 3.2 Å, into the empty site, and then has 2 P at 2.81 to 2.85 Å and 1 Sb at 3.01 Å. Stiff modes rule the phonons' mean energy, so the Huang–Rhys factor is a lower bound. In our tests in GaN, this method's emission peaks were 0.15 to 0.9 eV too low.", "At a charge of 0 or above, the vacancy's holes can bond the anions around it in many ways. So further starting structures brought those anions together, or moved one towards the empty site. The most promising new structures, if any, were also relaxed in r²SCAN+rVV10, and count where it finds them clearly lower. A still lower one isn't ruled out. That near the valence-band top, and at so high a charge, (+3/+2) and (+2/−2) may not lie in the gap at all, given the error of the correction for the cell's size.", "At a charge of +4, where it isn't stable, the last carriers may be the band's own, which only so small a cell holds near the defect. The level (+3/+2) lies inside r²SCAN's own valence band, and would leave the gap if it moved with that edge to HSE06's. At a charge of +2 and +3 it has in effect become Sb on Mg's site beside a vacancy of Sb. No barrier to that change was calculated, so a plain vacancy may persist, with other levels. Only the nearest neighbours are listed, so longer bonds may be left out."], "on_the_method": {"known_error": "This sort of defect wasn't checked systematically, but donors' levels deeper than 0.1 eV were 0.4 eV from measured ones on average, and anion vacancies' 0.6 eV; formation energies were 0.5 eV off for Schottky and Frenkel pairs, nearly all in halides, and a like calculation of neutral oxygen vacancies was 0.8 eV off."}}, "run_times": {"this_property": ["Our DFT code, r²SCAN single point, 2 runs (10 atoms): 9 s (36 k-points) and 18 s (160 k-points) on 4 vCPUs (AMD EPYC).", "Our DFT code, r²SCAN single point with band energies, 2 runs (10 atoms, 36 k-points): 15 s (bands at 17 k-points) and 26 s (bands at 62 k-points) on 4 vCPUs (AMD EPYC).", "Our DFT code, HSE06 single point with band energies (10 atoms, 48 k-points, bands at 1 k-point): 1.9 min on 16 vCPUs (Intel Xeon).", "Our DFT code, r²SCAN single point with band energies (10 atoms, 80 k-points, bands at 4 k-points): 23 s on 4 vCPUs (Intel Xeon).", "Our DFT code, r²SCAN DFPT Γ-point phonons, permittivity and Born charges with their ground state (10 atoms, 80 k-points, 270-point k-mesh for the density and further k-points of its own for the field's response): 2.5 min on 16 vCPUs (Intel Xeon).", "pydefect, finite-size charge corrections, 29 runs: 2 to 3 s each on 4 vCPUs, summing to 77 s.", "Its runs, timed or not, include those on the perfect crystal, and any on an element, but not those behind its hull of competing phases."]}}